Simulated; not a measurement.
{"formula": "AuZn2Ga8", "space_group": "C2/m", "property": "Mössbauer parameters", "of": {"nucleus": "197Au"}, "method": {"name": "r²SCAN", "program": "dft", "known_error": "Those of linear gold(I) were 11 to 38% too small, and those of square-planar gold(III) up to 1.9 mm/s off, most of all where the measured one is near zero."}, "notes": ["Spin–orbit coupling is left out, which can move the gradients at and beside Au. In our tests it moved some heavy elements' by next to nothing, and Bi's in Bi₂Se₃ by over half.", "The line was fitted to shifts from −1.47 to +2.45 mm/s, so one outside that range may be further off."], "structure": {"cell": {"a": 10.662, "b": 8.256, "c": 4.741, "beta": 101.98}, "sites": [["Au", "2a", 0, 0, 0], ["Zn", "4i", 0.1274, 0, 0.5651], ["Ga", "4i", 0.2512, 0, 0.151], ["Ga", "4i", 0.373, 0, 0.7183], ["Ga", "8j", 0.0648, 0.2872, 0.778]], "relaxed_in": "r²SCAN", "starting_structure": "a calculated one from the Alexandria database"}, "values": {"sites": {"Au": {"isomer_shift_mm_per_s": null, "quadrupole_splitting_mm_per_s": 0.43, "Vzz_1e21_V_per_m2": 3.66, "asymmetry": 0.8, "Vzz_axis": "along b"}}}, "ground_state": {"method": "r²SCAN", "program": "dft", "energy_above_hull_meV_per_atom": 105, "magnetic_order": "none"}, "notes_on_the_results": {"notes": ["The parameters are for atoms at rest. Velocities are for the γ ray of 77.3 keV. The splitting has the sign of eQVzz, for the ground level's tabulated quadrupole moment Q of +547 mb (Stone, IAEA, INDC(NDS)-0833, 2021).", "At Au the isomer shift comes out as +2.68 mm/s.", "At Au, a coarser mesh of k-points changes the quadrupole splitting by 0.05 mm/s.", "By Löwdin's projections in the DFT code, Au's d orbitals hold 9.57 electrons, and dxy + dx²−y² − (dxz + dyz)/2 − dz² is +0.01, with z along the axis of Vzz. These counts move charge from anions to cations, so they compare only between sites with like neighbours, and to about 0.03 electron. A positive imbalance makes Vzz more positive, but uneven p orbitals, which aren't counted, often outweigh it.", "The isomer shift is against a source in Pt, from the density at the nucleus by a straight line that is fitted to the measured shifts of 12 sites. It misses those by nearly a fifth of their range, so the shift isn't given as a value."]}, "run_times": {"this_property": ["r²SCAN single point with electric field gradients (11 atoms, 1,000 k-points): 1.9 min on 4 vCPUs (Intel Xeon).", "r²SCAN single point with electric field gradients on a coarser k-mesh as a check (11 atoms, 432 k-points): 85 s on 4 vCPUs (Intel Xeon).", "r²SCAN single point (11 atoms, 432 k-points): 27 s on 16 vCPUs (Intel Xeon).", "Together these used 20 vCPU-minutes."]}}